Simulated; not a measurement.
{"formula": "Hf2Nb3Ge4", "space_group": "P2_1/c", "property": "Bader charges", "method": {"name": "r²SCAN, with Bader's analysis of the density", "program": "our DFT code", "known_error": "In our tests on over 100 crystals, our DFT code's and VASP's mean charges of an element differed by 0.01 e in the median, and by about 0.3 e at most, in perchlorates, where our DFT code's match a calculation with all the electrons."}, "notes": ["Sites are numbered by element in the order of the structure's list, and are given only where an element's atoms differ by 0.05 e or more.", "A Bader charge is not an oxidation state: in a salt it's usually smaller, and in an alloy it also counts how the atoms share the space.", "Our own script averages the atoms' charges, and gives any maximum of the density on a bond between two like atoms of a non-metal or metalloid to those atoms.", "Electrons between the atoms, as in an electride, count as an atom's unless the density has a maximum there.", "The values leave out spin–orbit coupling."], "values": {"mean_charges_e": {"Hf": 1.45, "Nb": 0.79, "Ge": -1.32}, "charges_of_unlike_sites_e": {"Nb1": 0.75, "Nb2": 0.82, "Ge1": -1.27, "Ge2": -1.37}, "mean_basin_volumes_Å3": {"Hf": 15.2, "Nb": 15.4, "Ge": 19.9}}, "structure": {"cell": {"a": 6.971, "b": 6.967, "c": 6.833, "beta": 110.06}, "sites": [["Hf", "4e", 0.314, 0.1703, 0.4462], ["Nb", "2a", 0, 0, 0], ["Nb", "4e", 0.2503, 0.675, 0.256], ["Ge", "4e", 0.013, 0.1318, 0.6347], ["Ge", "4e", 0.421, 0.5334, 0.6534]], "relaxed_in": "r²SCAN", "starting_structure": "a calculated one from the Alexandria database"}, "ground_state": {"method": "r²SCAN", "program": "our DFT code", "energy_above_hull_meV_per_atom": 0, "magnetic_order": "none"}, "run_times": {"this_property": ["Our DFT code, r²SCAN single point with Bader charges (18 atoms, 280 k-points): 33 s on 16 vCPUs (Intel Xeon)."]}}